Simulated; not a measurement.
{"formula": "CeNiGe", "space_group": "P6_3/mmc", "property": "electric field gradients and quadrupole couplings", "method": {"name": "r²SCAN", "program": "our DFT code", "known_error": "In our tests on 74 crystals, none a known magnet or with a U, 83 quadrupole couplings lay typically 10% from the measured ones, but small ones can be far off, and in four salts with nearly degenerate d orbitals Fe's Mössbauer splittings were mostly 1.6 to 3 times too large."}, "notes": ["The gradients are for atoms at rest. Vzz is the tensor's principal value of largest size. A coupling is the size of eQVzz/h, for the isotope's tabulated quadrupole moment Q (Stone, IAEA, INDC(NDS)-0833, 2021).", "Spin–orbit coupling is left out, which can move the gradients at and beside Ce. In our tests it moved some heavy elements' by next to nothing, and Bi's in Bi₂Se₃ by over half.", "The gradient at Ni is less sure than the known error says. In our repeats of gradients over 0.3 × 10²¹ V/m² that passed our other checks, our DFT code's and VASP's sizes differed by over a quarter at 17 of 48 sites of Ni and 12 of 44 of Ir, against 4% of all others.", "The gradients are those of the magnetic state, whose order, uneven filling of the orbitals or slight distortion can give a site a gradient or an asymmetry that the structure's symmetry forbids. Where it makes a site's atoms differ, the largest is given. An NQR line leaves out the hyperfine field of that order, which would split it.", "The remaining notes are on the crystal's structure and ground state.", "r²SCAN leaves the 4f electron of trivalent Ce at the Fermi level, which can make an insulator a metal. A partly filled 4f shell has several states in r²SCAN, and a calculation can end in one that is up to 0.1 eV per atom above the lowest.", "In our tests on intermetallic compounds and pnictides of trivalent Ce, HSE06 closed so narrow a gap in about half, and widened it in most others. So the gap in r²SCAN can be too wide as well as too narrow, and the crystal may be a metal.", "r²SCAN can choose the wrong magnetic order, or give one to a crystal that really has none."], "caution": "The crystal's structure or ground state is in some doubt; see the notes after the results.", "structure": {"cell": {"a": 4.168, "c": 7.641}, "sites": [["Ce", "2a", 0, 0, 0], ["Ni", "2c", "1/3", "2/3", 0.25], ["Ge", "2d", "1/3", "2/3", 0.75]], "relaxed_in": "r²SCAN", "starting_structure": "a calculated one from the Materials Project"}, "values": {"sites": {"Ce": {"Vzz_1e21_V_per_m2": null}, "Ni": {"Vzz_1e21_V_per_m2": 6.59, "asymmetry": 0.01, "isotope": "61Ni", "quadrupole_coupling_size_MHz": 25.8, "highest_NQR_line_MHz": 12.9}, "Ge": {"Vzz_1e21_V_per_m2": 2.12, "asymmetry": 0.08, "Vzz_axis": "along c", "isotope": "73Ge", "quadrupole_coupling_size_MHz": 10.0, "highest_NQR_line_MHz": 1.67}}}, "ground_state": {"method": "r²SCAN", "program": "our DFT code", "energy_above_hull_meV_per_atom": 0, "magnetic_order": "antiferromagnetic", "kind_of_order_is_decided_in_this_method": false}, "notes_on_the_results": {"notes": ["In 10²¹ V/m², Vzz comes out as −2.85 (asymmetry 0.36) at Ce. That isn't given as a value, since the f shell may be partly filled, and this calculation can't be relied on for which of its orbitals are filled.", "By Löwdin's projections, Ge's p orbital along the axis of Vzz holds 1.07 electrons, and the two across it 1.08 each on average. These counts move charge from anions to cations, so they compare only between sites with like neighbours, and to about 0.03 electron. In our tests an imbalance of under 0.2 electron followed the gradient poorly.", "The remaining notes are on the crystal's structure and ground state.", "The magnetic order is undecided, since the lowest states are too close to rank with confidence. Only some starts reach its moments, and DFT often gives such a metal moments that the real one lacks, so this one's may not be real."]}, "run_times": {"this_property": ["Our DFT code, r²SCAN single point with electric field gradients, 2 runs (12 atoms, spin-polarised): 54 s (400 k-points) and 89 s (792 k-points) on 16 vCPUs (AMD EPYC).", "Our DFT code, r²SCAN single point (12 atoms, 504 k-points, spin-polarised): 2.4 min on 16 vCPUs (AMD EPYC).", "Together these used 76 vCPU-minutes."]}}